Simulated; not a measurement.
{"formula": "ScHf2TiN4", "space_group": "P2/m", "property": "plasma frequency and Fermi velocity", "method": {"name": "r²SCAN", "program": "The DFT code and BoltzTraP2 26.3.1", "known_error": "In our tests on 28 metals, its plasma frequencies missed the measured ones by 13% in the median and were mostly too high, most of all in the magnets Fe and FeSn, at 1.7 and 2.6 times the measured."}, "notes": ["BoltzTraP2 interpolated the bands from 7216 irreducible k-points. The sums over the Fermi surface are at 300 K, without spin–orbit coupling. The plasma frequency is Drude's, unscreened. All electrons are taken to have one mean free path λ, which isn't calculated. Correlations that make electrons heavier are left out.", "These are the figures of the magnetic order that is given, and can change much with that order."], "caution": "The crystal's structure or ground state is in some doubt; see the notes after the results.", "values": {"plasma_frequency_eV": 5.09, "rms_fermi_velocity_1e5_m_per_s": 5.98, "resistivity_times_mean_free_path_1e-16_ohm_m2": 12.4, "lowest_plasma_frequency_eV": 4.29, "highest_plasma_frequency_eV": 5.6, "resistivity_times_mean_free_path_along_best_axis_1e-16_ohm_m2": 11.1, "resistivity_times_mean_free_path_along_worst_axis_1e-16_ohm_m2": 15.3}, "structure": {"cell": {"a": 5.435, "b": 3.156, "c": 5.468, "beta": 109.52}, "sites": [["Sc", "1a", 0, 0, 0], ["Hf", "1e", 0.5, 0.5, 0], ["Hf", "1g", 0.5, 0, 0.5], ["Ti", "1f", 0, 0.5, 0.5], ["N", "2m", 0.248, 0, 0.7469], ["N", "2n", 0.2511, 0.5, 0.2529]], "relaxed_in": "r²SCAN", "starting_structure": "a calculated one from the Alexandria database"}, "ground_state": {"method": "r²SCAN", "program": "dft", "energy_above_hull_meV_per_atom": 33, "magnetic_order": "antiferromagnetic", "kind_of_order_is_decided_in_this_method": false}, "notes_on_the_results": {"notes": ["The plasma frequency is 5.60 eV along b, 5.30 at 11° from [101] and 4.29 at 11° from [10−1], with a root mean square of 5.09. On their own k-mesh, these sums have 0.31 states per eV and atom at the Fermi level.", "The resistivity times λ is 11.1 × 10⁻¹⁶ Ω m² along b, 11.5 at 15° from [101] and 15.3 at 14° from [10−1], with a harmonic mean of 12.4.", "The remaining notes are on the crystal's structure and ground state.", "The magnetic order is undecided, since the lowest states are too close to rank with confidence. Only some starts reach its moments, and DFT often gives such a metal moments that the real one lacks, so this one's may not be real."]}, "run_times": {"this_property": ["r²SCAN single point with band energies, 22 runs (16 atoms, 480 k-points, spin-polarised): from 50 s (bands at 130 k-points) to 2.0 min (bands at 722 k-points) on 16 vCPUs (AMD EPYC), summing to 31 min.", "BoltzTraP2, band interpolation and Boltzmann transport, 4 runs (16 atoms, 12 bands): from 9 s (130 irreducible k-points) to 64 s (2,408 irreducible k-points) on 4 vCPUs (AMD EPYC), summing to 1.9 min.", "BoltzTraP2, band interpolation and Boltzmann transport (16 atoms, 12 bands, 7,216 irreducible k-points): 2.1 min on 32 vCPUs (Intel Xeon).", "Together these used 9.5 vCPU-hours."]}}